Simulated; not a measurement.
{"formula": "PtCuAu14", "space_group": "Amm2", "property": "relaxed structure and formation energy", "method": {"name": "r²SCAN", "program": "dft", "known_error": "On alloys and other crystals with few anions or none in our tests, it missed measured formation enthalpies by 0.05 eV per atom and volumes by 1.5% on average. Its competing phases and elements may have used any of our builds. Put on one zero, their energies agreed within 0.13 meV per atom in nine of ten, but about one magnetic run in fifty ended in another state."}, "notes": ["A learned potential took the relaxation's first steps, and DFT finished it. No distortion of lower symmetry was looked for, except any that an order of spins or orbitals brings, so the crystal may be unstable against one.", "The values with spin–orbit coupling rest on a further run, with no atom moved. All the others leave it out.", "The hull is built from a list of measured and predicted phases of these elements, in the same method. Most of those were relaxed by a learned potential and then loosely by DFT, which in a few left the potential's cell as it was.", "In our tests the cohesive energies of 22 transition metals missed by 0.4 eV per atom on average, and a compound carries its elements' errors in proportion.", "The states at the Fermi level are averaged over about 0.1 eV.", "A label such as Au1 counts that element's sites, in the structure's order.", "The formation energy is relative to fcc Pt, fcc Cu and fcc Au.", "Our list of phases has no other structure of this formula, so none was compared."], "values": {"formation_energy_eV_per_atom": 0.006, "energy_above_hull_meV_per_atom": 29, "cohesive_energy_eV_per_atom": 3.59, "band_gap_eV": 0.0, "states_at_fermi_level_per_eV_per_atom": 0.36, "unenhanced_sommerfeld_coefficient_mJ_per_K2_per_mol_of_atoms": 0.85, "density_g_per_cm3": 18.33, "volume_Å3_per_atom": 17.08, "magnetic_order": "none", "formation_energy_with_spin_orbit_eV_per_atom": 0.005, "band_gap_with_spin_orbit_eV": 0.0, "states_at_fermi_level_with_spin_orbit_per_eV_per_atom": 0.38, "dimensions_of_bonding": 3, "is_polar": true, "nearest_neighbours_Å": {"Cu–Au": 2.81, "Pt–Au": 2.83, "Au–Au": 2.84}, "neighbours": {"Pt": "10 Au at 2.83 to 2.91 Å and 2 Cu at 2.89 Å [anticuboctahedron]", "Cu": "10 Au at 2.81 to 2.90 Å and 2 Pt at 2.89 Å [anticuboctahedron]", "Au1, Au2 and Au6": "12 Au at 2.86 to 2.98 Å [anticuboctahedron]", "Au3": "11 Au at 2.84 to 2.95 Å and 1 Cu at 2.87 Å [cuboctahedron]", "Au4": "11 Au at 2.86 to 2.92 Å and 1 Pt at 2.91 Å [cuboctahedron]", "Au5": "2 Cu at 2.85 and 2.90 Å, 2 Pt at 2.85 and 2.89 Å and 8 Au (2 at 2.86, 2 at 2.87 and 4 at 2.89 Å) [anticuboctahedron]", "Au7": "1 Cu at 2.81 Å, 1 Pt at 2.83 Å and 10 Au at 2.84 to 2.98 Å [cuboctahedron]"}, "lowest_mixture_of_other_formulas": [{"formula": "Au", "share_of_atoms": 0.875}, {"formula": "PtCu", "space_group": "R-3m", "share_of_atoms": 0.125, "formation_energy_eV_per_atom": -0.184, "structure_is_from": "the Materials Project"}], "energy_above_that_mixture_meV_per_atom": 29}, "structure": {"cell": {"a": 9.517, "b": 5.787, "c": 9.921}, "sites": [["Pt", "2a", 0, 0, 0], ["Cu", "2a", 0, 0, 0.4996], ["Au", "2b", 0.5, 0, 0.1607], ["Au", "2b", 0.5, 0, 0.6607], ["Au", "4c", 0.2459, 0, 0.3315], ["Au", "4c", 0.2492, 0, 0.8308], ["Au", "4d", 0, 0.2499, 0.2524], ["Au", "4e", 0.5, 0.249, 0.4119], ["Au", "8f", 0.2409, 0.2474, 0.5787]], "relaxed_in": "r²SCAN", "before_relaxation": {"source": "a calculated one from the Alexandria database", "space_group": "Amm2", "cell": {"a": 9.65, "b": 6.052, "c": 9.709}, "sites": [["Pt", "2a", 0, 0, 0], ["Cu", "2a", 0, 0, 0.4998], ["Au", "2b", 0.5, 0, 0.1416], ["Au", "2b", 0.5, 0, 0.6434], ["Au", "4c", 0.2463, 0, 0.3207], ["Au", "4c", 0.2482, 0, 0.8223], ["Au", "4d", 0, 0.2496, 0.2521], ["Au", "4e", 0.5, 0.2479, 0.3934], ["Au", "8f", 0.2407, 0.2459, 0.5696]]}}, "notes_on_the_results": {"notes": ["No lower state came from starting with parallel spins."]}, "run_times": {"relaxation_and_ground_state": ["The learned potential PET-MAD, first guess at the structure, which DFT may not use (16 atoms): 9 s on 4 vCPUs (AMD EPYC).", "r²SCAN single point, 2 runs (16 atoms): 34 s (32 k-points, spin-polarised) and 34 s (120 k-points, light settings) on 4 vCPUs (Intel Xeon).", "r²SCAN single point, 3 runs (16 atoms): from 26 s (120 k-points, spin-polarised, light settings) to 81 s (864 k-points) on 16 vCPUs (Intel Xeon), summing to 2.2 min.", "r²SCAN relaxation, 2 runs (16 atoms): 36 s (128 k-points, 9 steps) and 63 s (864 k-points, 5 steps) on 16 vCPUs (AMD EPYC).", "r²SCAN single point with band energies (16 atoms, 180 k-points, bands at 154 k-points): 73 s on 16 vCPUs (Intel Xeon).", "r²SCAN single point with density of states (16 atoms, 75 k-points, 600-point k-mesh for the density of states): 20 s on 16 vCPUs (AMD EPYC).", "r²SCAN+SOC single point with density of states (16 atoms, 75 k-points, 600-point k-mesh for the density of states): 3.2 min on 16 vCPUs (Intel Xeon).", "Together these used 2.4 vCPU-hours."]}}